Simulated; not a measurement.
{"formula": "SrMg2Cu2Ge2", "space_group": "R-3m", "property": "electron–phonon coupling and superconductivity", "method": {"name": "Harmonic phonons and their coupling to the electrons by linear response in r²SCAN, without spin–orbit coupling, and then the isotropic Eliashberg equations, with an assumed μ* of 0.13, the conventional value (arXiv:cond-mat/9604124), which we take at the phonons' root mean square energy", "program": "dft", "known_error": "In our tests on 39 superconductors it gave 0.3 to 5.5 times the measured transition temperature, and typically 1.3 times, on 20 its λ was typically 1.5 times the value inferred from experiment, and a few metals that hardly superconduct, or don't, got transitions of up to 12 K."}, "notes": ["The mesh of phonons stands for a supercell 13 Å wide. The electrons' smearing of 0.4 eV, with which the phonons were calculated, can hide a weak charge-density wave. For the sums over the Fermi surface, the phonons and their coupling were interpolated onto a much denser mesh.", "With an eighth of the points on the mesh for the Fermi surface, λ comes out within 1%. The full mesh's density of states is within 3% of the converged one. The phonons' own mesh wasn't refined. At q = (0, 0, 1.5) and q = (0.5, 0, 0.5) in the reciprocal axes of the cell that is given, where a distortion would double the primitive cell, the phonons are merely interpolated, so an instability there could be missed.", "A transition temperature of zero means that none was found down to 0.1 K."], "values": {"electron_phonon_coupling_lambda": 0.23, "lambda_by_the_element_that_moves": {"Sr": 0.04, "Mg": 0.04, "Cu": 0.07, "Ge": 0.07}, "three_lowest_branches_share_of_lambda_percent": 22, "most_strongly_coupled_share_of_the_zone_that_gives_half_of_lambda_percent": 33, "superconducting_temperature_K": 0.0, "superconducting_temperature_at_other_mu_star_K": {"0.10": 0, "0.16": 0}, "superconducting_temperature_anisotropic_K": 0.0, "sommerfeld_coefficient_with_phonon_enhancement_mJ_per_K2_per_mol_of_formula_units": 4.4, "states_of_both_spins_at_fermi_level_per_eV_per_atom": 0.22, "plasma_energy_eV": 3.7, "root_mean_square_fermi_speed_1e6_m_per_s": 0.68, "coupling_weighted_logarithmic_mean_phonon_energy_meV": 16, "coupling_weighted_root_mean_square_phonon_energy_meV": 19, "lambda_times_mean_square_phonon_energy_meV2": 82, "phonon_energy_below_which_half_of_lambda_lies_meV": 15, "highest_phonon_energy_meV": 37}, "structure": {"cell": {"a": 4.292, "c": 25.754}, "sites": [["Sr", "3a", 0, 0, 0], ["Mg", "6c", 0, 0, 0.1348], ["Cu", "6c", 0, 0, 0.4259], ["Ge", "6c", 0, 0, 0.2477]], "relaxed_in": "r²SCAN", "starting_structure": "a calculated one from the Alexandria database"}, "ground_state": {"method": "r²SCAN", "program": "dft", "energy_above_hull_meV_per_atom": 16, "magnetic_order": "none"}, "run_times": {"this_property": ["r²SCAN single point, 2 runs (7 atoms): 7 s (81 k-points) and 21 s (722 k-points) on 4 vCPUs (Intel Xeon).", "r²SCAN relaxation (7 atoms, 338 k-points, 3 steps): 22 s on 4 vCPUs (Intel Xeon).", "r²SCAN DFPT electron–phonon coupling with its ground state, Boltzmann resistivity and Eliashberg equations (7 atoms, 432 k-points, 16-point q-mesh, 8,192-point fine k- and q-mesh): 9.4 min on 60 vCPUs (Intel Xeon).", "Together these used 9.5 vCPU-hours."]}}